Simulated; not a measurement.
{"formula": "SrB2S4", "space_group": "R-3", "property": "lattice thermal conductivity", "of": {"temperature_K": 600}, "method": {"name": "the phonons' Boltzmann equation with three-phonon, four-phonon and isotope scattering, and wave-like tunnelling between branches, on forces from r²SCAN", "program": "The DFT code, phono3py 4.13 and FourPhonon 1.3, with our own scripts for the force constants", "known_error": "In our tests near 300 K, some in PBEsol, crystals that were too anharmonic for this method or had imaginary modes came out at 0.3 to 4 times the measured value."}, "notes": ["An element's sites are numbered in the order in which the structure lists them.", "Wavevectors q are in the reciprocal axes of the conventional cell.", "The remaining notes are on the crystal's structure and ground state.", "A real form can lie above another if it is made at high pressure or temperature. DFT can also misrank two forms, as r²SCAN puts rutile above anatase, and hcp Co above bcc.", "The gap in r²SCAN is typically 20 to 30% too narrow, by our tests."], "caution": "Some of these results are doubtful; see the notes after them.", "values": {"conductivity_W_per_m_K": null}, "structure": {"cell": {"a": 8.687, "c": 21.778}, "sites": [["Sr", "3a", 0, 0, 0], ["Sr", "6c", 0, 0, 0.1937], ["B", "18f", 0.0333, 0.2159, 0.5816], ["S", "18f", 0.0353, 0.2305, 0.4146], ["S", "18f", 0.0437, 0.28, 0.9072]], "relaxed_in": "r²SCAN", "starting_structure": "a measured one from the Crystallography Open Database"}, "ground_state": {"method": "r²SCAN", "program": "dft", "energy_above_hull_meV_per_atom": 13, "magnetic_order": "none"}, "notes_on_the_results": {"notes": ["The conductivity isn't settled, since the calculation gives its phonons a mean width of 21.3% of their frequencies, counting none as over 100%, which is too wide for the method, whose limit is 8%. That width may be the method's error, since the crystal has stiff bonds, with phonons up to 961 cm⁻¹, and where such bonds swing, as in a molecular ion, this method can overstate four-phonon scattering. Without four-phonon scattering, whose calculated rates are unsure once they are so high, the mean width would be 6.4%. The fitted force constants give no imaginary phonon.", "The solution itself came to 0.44 W/(m K), as a mean over directions. That and the figures below may be far off, and count as no values. In our tests, crystals that were too anharmonic mostly came out at 0.4 to 0.9 times their measured conductivities, but CuI at 4 times. The force constants were fitted to the forces in 68 randomly displaced supercells, with Born charges found by perturbation theory with r²SCAN.", "By direction, the solution came to 0.55 W/(m K) in the plane of a and b, and 0.21 along c.", "The heat capacity is 1.68 MJ/(m³ K). In displacements as large as classical thermal motion's, the cubic forces are 22% of the harmonic ones. The strongest bonds set that figure, which says little of a loosely held atom. Over all the modes, most of which carry little heat, the phonons' widths are on average 21.3% of their frequencies, and would be 6.4% without four-phonon scattering. Four-phonon collisions make 46% of the scattering of those that carry the heat.", "Half of the heat is carried by phonons below 45 cm⁻¹, and nine tenths below 167, in a spectrum that reaches 961 and whose widest gap runs from 487 to 826. Half is carried by free paths of over 0.96 nm, in modes that hold 1.6% of the heat capacity. Half is carried by phonons that are faster than 1.7 km/s, and half by those that live longer than 0.60 ps. These medians follow whichever modes still carry the heat, so more scattering can raise them. Those figures are of the mean over directions. In the worst one, half of the heat is carried by modes that hold 0.22% of the heat capacity, and the carriers' velocities have a median component that way of 1.7 km/s, and their lifetimes a median of 0.93 ps. In the best, those are 1.2%, 1.3 km/s and 0.58 ps.", "By frequency, in steps of 50 cm⁻¹ from zero, the shares of the heat are 60, 21, 8, 4, 1 and 6%, with 1% above 300. By branch, counted from the lowest at each wavevector, the first 6 carry 15, 22, 21, 4, 3 and 1%, and the other 57 together 36%.", "These are the 8 modes with the largest shares of the heat on this mesh of 225 wavevectors, each with its number of equivalent wavevectors, its frequency, speed and lifetime, and their joint share: branch 3 at q = (0, 0, 1/3), ×2, 17 cm⁻¹, 3.3 km/s, 9.5 ps, 7.9%; branch 3 at q = (1/5, 0, 0), ×6, 45 cm⁻¹, 3.5 km/s, 0.93 ps, 5.0%; branch 2 at q = (1/5, 0, 0), ×6, 24 cm⁻¹, 2.2 km/s, 2.0 ps, 4.4%; branch 2 at q = (0, 1/5, 1/3), ×6, 24 cm⁻¹, 2.3 km/s, 2.4 ps, 4.4%; branch 2 at q = (1/5, 0, 1/3), ×6, 26 cm⁻¹, 2.1 km/s, 1.9 ps, 3.1%; branch 2 at q = (0, 1/5, 2/3), ×6, 31 cm⁻¹, 2.4 km/s, 1.6 ps, 2.4%; branch 3 at q = (0, 1/5, 1/3), ×6, 46 cm⁻¹, 2.9 km/s, 0.70 ps, 2.1%; branch 3 at q = (1/5, 0, 1/3), ×6, 44 cm⁻¹, 3.1 km/s, 0.51 ps, 1.8%. The modes nearest Γ also stand for the longer waves that the mesh misses, so their shares, and those of the lowest frequencies, depend on the mesh. The four-phonon rates are sampled at random, so the lifetime and share of a mode that is scattered mostly that way can be far off.", "It would be 37% higher without four-phonon scattering, the same with one isotope of each element, and the same by relaxation times. Tunnelling between modes gives 75% of it, or 0.33 W/(m K), which is left out of the shares of the heat above. Our own correction for the longest sound waves, which phono3py's mesh samples poorly, gives 3% of the conductivity. In grains of 100 nm, whose walls scatter every phonon, it is 0.43 W/(m K), or 98% as much. Of the heat in those grains, tunnelling aside, half is carried below 45 cm⁻¹ and nine tenths below 168, and the lowest three branches carry 55%. With the bulk crystal's tunnelling, the conductivity within such a grain is 0.55 W/(m K) along a, 0.55 along b and 0.21 along c. Tunnelling isn't calculated again for the mean values without four-phonon scattering, with one isotope of each element and in grains, but is held at 0.33 W/(m K).", "By the fitted force constants, the lowest optical mode at Γ is 61 cm⁻¹, with 73% of its kinetic energy on Sr (46% on Sr1 and 27% on Sr2) and 25% on S (20% on S2); and the lowest mode of the waves that double the cell, at q = (1/2, 0, 1/2), is 13 cm⁻¹, with 50% of its kinetic energy on S (27% on S2 and 23% on S1) and 46% on Sr (31% on Sr2 and 16% on Sr1). Under 40 cm⁻¹ the fit can be off by tens of cm⁻¹, and can hide a weak instability.", "At 600 K its phonons are strongly damped. Heat then also shifts their frequencies, which is left out, and can change the value by a third or more. The widths and the four-phonon share may be too high, and the conductivity too low, since the crystal has stiff bonds, with phonons up to 961 cm⁻¹, and where such bonds swing, as in a molecular ion, this method can overstate four-phonon scattering.", "In its harmonic spectrum, by frozen waves, a mode at Γ or on the zone's boundary is too soft, beside the calculation's noise, to be sure of its frequency or that it's real.", "The remaining notes are on the crystal's structure and ground state.", "The crystal lies 13 meV per atom above another structure of this formula, a measured one (COD 4027828) in space group P2_1/c."]}, "run_times": {"this_property": ["Drawing of randomly displaced supercells: 3 s on 4 vCPUs (AMD EPYC).", "r²SCAN single point, 72 runs: from 8 s (63 atoms, 4 k-points) to 66 s (63 atoms, 18 k-points) on 16 vCPUs, summing to 24 min.", "r²SCAN DFPT permittivity and Born charges with their ground state (21 atoms, 3×3×3 k-mesh, further k-points of its own for the field's response): 15 s on 16 vCPUs (AMD EPYC).", "phono3py and FourPhonon, phonon Boltzmann transport with three-phonon scattering and randomly sampled four-phonon processes, after a fit of force constants to given forces (21 atoms, 225 three-phonon q-points): 3.5 min on 16 vCPUs (Intel Xeon).", "Together these used 7.4 vCPU-hours."]}}